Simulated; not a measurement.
{"formula": "Hf2Ag", "space_group": "I4/mmm", "property": "Bader charges", "method": {"name": "r²SCAN, with Bader's analysis of the density", "program": "our DFT code", "known_error": "In our tests on over 100 crystals, our DFT code's and VASP's mean charges of an element differed by 0.01 e in the median, and by about 0.3 e at most, in perchlorates, where our DFT code's match a calculation with all the electrons."}, "notes": ["A Bader charge is not an oxidation state: in a salt it's usually smaller, and in an alloy it also counts how the atoms share the space.", "Our own script averages the atoms' charges, and gives any maximum of the density on a bond between two like atoms of a non-metal or metalloid to those atoms.", "Electrons between the atoms, as in an electride, count as an atom's unless the density has a maximum there.", "The values leave out spin–orbit coupling."], "caution": "Some of these results are doubtful; see the notes after them.", "structure": {"cell": {"a": 3.206, "c": 11.943}, "sites": [["Hf", "4e", 0, 0, 0.3353], ["Ag", "2a", 0, 0, 0]], "relaxed_in": "r²SCAN", "starting_structure": "a calculated one from the Materials Project"}, "values": {"mean_charges_e": {"Hf": null, "Ag": -1.18}, "mean_basin_volumes_Å3": {"Hf": 18.4, "Ag": 23.2}, "electrons_outside_the_atoms_per_formula_unit": null}, "ground_state": {"method": "r²SCAN", "program": "our DFT code", "energy_above_hull_meV_per_atom": 0, "magnetic_order": "none"}, "notes_on_the_results": {"notes": ["The density has maxima away from the nuclei, whose 0.32 electrons per formula unit belong to no atom.", "Some are so faint that a small change of the density could remove them. Hf has +0.75 e with them and about +0.59 without, so its charge is not settled.", "The basins leave out 2% of the cell, where the density is under 0.001 electrons per bohr³ or belongs to no atom."]}, "run_times": {"this_property": ["Our DFT code, r²SCAN single point with Bader charges (3 atoms, 3,456 k-points): 26 s on 4 vCPUs (AMD EPYC)."]}}